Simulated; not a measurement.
{"formula": "ScHf3As4", "space_group": "I4/mmm", "property": "orbital make-up of the electronic states", "method": {"name": "r²SCAN, with Löwdin's projections of the states", "program": "our DFT code", "known_error": "In our tests on 61 crystals, our DFT code and VASP agreed within 0.05 eV on a centre and 1 point on a share nine times in ten, but another choice of orbitals often changes a share by 10 to 60% of itself, and typically moves a centre by 0.1 eV, or by 0.3 for an early metal's d and 0.7 for a metal's p."}, "notes": ["Our DFT code projects the states on free atoms' orbitals, made orthogonal by Löwdin's method, and our own script averages over energy, so counts and shares are approximate.", "A shell's centre is the mean energy of the middle 80% of its filled states, over all its element's atoms, and its marks are the means around their 10% and 90% points. Its count includes its share of the bonds, so a formally empty shell has one too.", "Energies are from the Fermi level, and states are counted down to −17 eV. A shell may have gaps between its marks, so its centre is a mean and needn't be a level. Weight in a distant band can pull a mark far out, and the centre too.", "Densities of states are of both spins, and are converged to about 5%, except beside narrow peaks and in dips. Those at the Fermi level are averaged over about 0.1 eV, so beside a steep edge they take in its tail.", "The rest of the states lies in shells that aren't named, such as most elements' outer s, or in no orbital, as between the atoms. Most metals' empty p shells aren't projected on, so their neighbours' counts and shares take in part of that weight.", "The d shell of Sc is wide enough to take in part of the neighbours' states, so its weight in the filled states and at the Fermi level can be too high.", "These states are calculated without spin–orbit coupling, which would split Hf 5d."], "values": {"filled_shells": {"Sc 3d": {"electrons_per_atom": 1.9, "centre_eV": -3.31, "lower_mark_eV": null, "upper_mark_eV": -0.5}, "Hf 5d": {"electrons_per_atom": 3.0, "centre_eV": null, "lower_mark_eV": null, "upper_mark_eV": -0.5}, "As 4s": {"electrons_per_atom": 1.5, "centre_eV": -12.19, "lower_mark_eV": -13.1, "upper_mark_eV": -10.6}, "As 4p": {"electrons_per_atom": 3.9, "centre_eV": -4.21, "lower_mark_eV": -6.0, "upper_mark_eV": -2.5}}, "states_at_the_fermi_level_per_eV_per_atom": 0.36, "mean_states_per_eV_per_atom_in_ranges_from_the_fermi_level": {"−1.5 to 0 eV": 0.24, "−0.3 to 0 eV": 0.35, "0 to 0.3 eV": 0.43, "0 to 1.5 eV": 0.67}, "shares_at_the_fermi_level_percent": {"Hf 5d": 64, "Sc 3d": 17, "As 4p": 13, "As 4s": 1, "the rest": 6}, "states_at_the_fermi_level_per_eV_per_atom_of_its_element": {"Sc 3d": 0.48, "Hf 5d": 0.62, "As 4s": 0.007, "As 4p": 0.093}}, "structure": {"cell": {"a": 5.412, "c": 10.812}, "sites": [["Sc", "2a", 0, 0, 0], ["Hf", "2b", 0, 0, 0.5], ["Hf", "4d", 0, 0.5, 0.25], ["As", "4c", 0, 0.5, 0], ["As", "4e", 0, 0, 0.2491]], "relaxed_in": "r²SCAN", "starting_structure": "a calculated one from the Alexandria database"}, "ground_state": {"method": "r²SCAN", "program": "our DFT code", "energy_above_hull_meV_per_atom": 48, "magnetic_order": "none"}, "notes_on_the_results": {"notes": ["Part of Hf 5d lies far down, among the s bands, which pull its lower mark down to −9.6 eV, and can pull its centre too, which comes out at −3.81 eV, so neither is given as a value.", "Part of Sc 3d lies far down, among the s bands, which pull its lower mark down to −8.5 eV, so that isn't given as a value.", "Within 1.5 eV of the Fermi level the density of states, per eV and atom and averaged over about 0.1 eV, is highest (1.05) at the upper end of that range. Within 1.5 eV of the Fermi level it is lowest (0.11) at the lower end of that range."]}, "run_times": {"this_property": ["Our DFT code, r²SCAN single point with density of states (8 atoms, 8×8×8 k-mesh, 14×14×14 k-mesh for the density of states): 20 s on 16 vCPUs (AMD EPYC)."]}}